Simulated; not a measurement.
{"formula": "V4GaSn", "space_group": "P4/mmm", "property": "electric field gradients and quadrupole couplings", "method": {"name": "r²SCAN", "program": "dft", "known_error": "In our tests on 74 crystals, none a known magnet or with a U, 83 quadrupole couplings lay typically 10% from the measured ones, but small ones can be far off, and in four salts with nearly degenerate d orbitals Fe's Mössbauer splittings were mostly 1.6 to 3 times too large."}, "notes": ["The gradients are for atoms at rest. Vzz is the tensor's principal value of largest size. A coupling is the size of eQVzz/h, for the isotope's tabulated quadrupole moment Q (Stone, IAEA, INDC(NDS)-0833, 2021). A site's number counts its element's sites in the structure's order.", "Spin–orbit coupling is left out, which can move the gradients at and beside Sn. In our tests it moved some heavy elements' by next to nothing, and Bi's in Bi₂Se₃ by over half.", "The gradients are those of the magnetic state, whose order, uneven filling of the orbitals or slight distortion can give a site a gradient or an asymmetry that the structure's symmetry forbids. Where it makes a site's atoms differ, the largest is given. An NQR line leaves out the hyperfine field of that order, which would split it.", "The remaining notes are on the crystal's structure and ground state.", "r²SCAN can give a metal moments that are too large, or that the real one lacks, and can choose the wrong order.", "r²SCAN's large moments on V made several metals' volumes over 5% too large in our tests."], "caution": "Some of these results are doubtful; see the notes after them.", "values": {"sites": {"V1": {"Vzz_1e21_V_per_m2": -1.22, "asymmetry": 0.0, "isotope": "51V", "quadrupole_coupling_size_MHz": 1.54, "highest_NQR_line_MHz": 0.329}, "V2": {"Vzz_1e21_V_per_m2": -0.24, "asymmetry": 0.0, "isotope": "51V", "quadrupole_coupling_size_MHz": 0.297, "highest_NQR_line_MHz": 0.064}, "Ga": {"Vzz_1e21_V_per_m2": -6.98, "asymmetry": 0.0, "Vzz_axis": "along c (towards a neighbouring V)", "isotope": "69Ga", "quadrupole_coupling_size_MHz": 28.9, "highest_NQR_line_MHz": 14.4}, "Sn": {"Vzz_1e21_V_per_m2": -12.1, "asymmetry": 0.0}}}, "structure": {"cell": {"a": 3.249, "c": 8.65}, "sites": [["V", "2g", 0, 0, 0.3108], ["V", "2h", 0.5, 0.5, 0.1662], ["Ga", "1a", 0, 0, 0], ["Sn", "1d", 0.5, 0.5, 0.5]], "relaxed_in": "r²SCAN", "starting_structure": "a calculated one from the Open Quantum Materials Database"}, "ground_state": {"method": "r²SCAN", "program": "dft", "energy_above_hull_meV_per_atom": 34, "magnetic_order": "antiferromagnetic"}, "notes_on_the_results": {"notes": ["By Löwdin's projections, Ga's p orbital along the axis of Vzz holds 1.00 electrons, and the two across it 0.84 each on average. These counts move charge from anions to cations, so they compare only between sites with like neighbours, and to about 0.03 electron. In our tests an imbalance of under 0.2 electron followed the gradient poorly.", "At V1, V2 and Sn, a coarser mesh of k-points may change the gradient by up to a quarter, or by 0.04 × 10²¹ V/m² where it is small."]}, "run_times": {"this_property": ["r²SCAN single point with electric field gradients, 2 runs (6 atoms, spin-polarised): 42 s (1,960 k-points) and 69 s (4,332 k-points) on 16 vCPUs (AMD EPYC).", "r²SCAN single point (6 atoms, 968 k-points, spin-polarised): 80 s on 4 vCPUs (AMD EPYC).", "Together these used 35 vCPU-minutes."]}}